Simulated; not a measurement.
{"series": "Films of LiNi2Si (space group Fm-3m) with diffuse faces", "what_changes": "the face and the current's direction", "about": "These values are gathered from the members' own records, and the series may have further members that aren't given here. A pair of members is compared in the methods that have both. The methods disagree on it if two put it in opposite orders, each by more than any stated margin, and it's otherwise too close to tell if one is within that margin. Signs are counted likewise. A percentage is null where the mean size is within the margin. Agreement between methods doesn't show that they're right.", "quantities": [{"quantity": "the resistivity at 10 nm and 295 K, in µΩ cm", "methods_and_checks": ["Plane-wave PAW DFT, on perfect crystals, each at its functional's own 0 K lattice. Each film or square line is a flawless single crystal at 295 K, with the bulk's bands, and with walls that are assumed to scatter every electron diffusely. Grain boundaries, liners, surface states and confinement are left out, so the narrowest widths only show that model's limit. It's solved in the relaxation-time approximation, in which each state takes the transport time of the nearest patch of the Fermi surface in the bulk's full Boltzmann solution for scattering by phonons. A mean is over 192 evenly spread orientations, as for long grains in series. This model passed its lab check on elemental metals' films. With diffuse faces the main method differed from 16 measured rises in resistivity of thin single-crystal films, of 6 elemental metals and nearly all from one laboratory, by 39% on average (12 too low), where our limit for passing is 50%, and gave about half of the one magnet's. It differed from 12 less certain values by a factor of 1.5 on average. An earlier study of this model missed a stricter limit on more films. Lines are unchecked. No compound has a firm check. The indices count a conventional cell whose a, b and c are 5.49, 5.49 and 5.49 Å."], "members": [{"member": "(001), with the current along [110]", "r²SCAN": 10.5, "PBEsol": 10.0, "RPBE": 11.2}, {"member": "(001), with the current at right angles to [110]", "r²SCAN": 10.5, "PBEsol": 10.0, "RPBE": 11.2}, {"member": "(110), with the current along [1-10]", "r²SCAN": 9.39, "PBEsol": 9.0, "RPBE": 10.0}, {"member": "(110), with the current at right angles to [1-10]", "r²SCAN": 9.78, "PBEsol": 9.33, "RPBE": 10.4}, {"member": "(111), with the current along [10-1]", "r²SCAN": 9.89, "PBEsol": 9.42, "RPBE": 10.5}, {"member": "(111), with the current at right angles to [10-1]", "r²SCAN": 9.89, "PBEsol": 9.42, "RPBE": 10.5}], "agreement": {"margin": 0.1, "all methods": {"on_each_member's_sign": {"agree": 6, "disagree": 0}, "on_each_pair's_order": {"agree": 11, "disagree": 0, "too_close_to_tell": 4}}, "PBEsol against r²SCAN": {"on_each_member's_sign": {"agree": 6, "disagree": 0}, "on_each_pair's_order": {"agree": 11, "disagree": 0, "too_close_to_tell": 4}, "mean_difference": -0.463, "mean_absolute_difference_as_percent_of_the_mean_size": 4.6, "mean_absolute_difference_in_changes_between_members_as_percent_of_their_mean_size": 9.1}, "RPBE against r²SCAN": {"on_each_member's_sign": {"agree": 6, "disagree": 0}, "on_each_pair's_order": {"agree": 11, "disagree": 0, "too_close_to_tell": 4}, "mean_difference": 0.642, "mean_absolute_difference_as_percent_of_the_mean_size": 6.4, "mean_absolute_difference_in_changes_between_members_as_percent_of_their_mean_size": 9.5}}}]}